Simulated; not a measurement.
{"series": "Loss of nBu from Si(nBu)Z3 as a radical, in the gas", "what_changes": "the ligand Z, which stays", "about": "These values are gathered from the members' own records, and the series may have further members that aren't given here. A pair of members is compared in the methods that have both. The methods disagree on it if two put it in opposite orders, each by more than any stated margin, and it's otherwise too close to tell if one is within that margin. Signs are counted likewise. A percentage is null where the mean size is within the margin. Agreement between methods doesn't show that they're right.", "quantities": [{"quantity": "the reaction's enthalpy at 298 K, in kJ/mol", "methods_and_checks": ["Single points, in Gaussian bases, on PBE0-D3(BJ) structures, with shared vibrational and spin–orbit terms. CCSD(T) is in a triple-zeta basis, with MP2's correction to quadruple zeta. A member may never have been made. The check that follows covers only the members that are marked as within it. On 36 measured main-group bond enthalpies (nearly all to H, halogens or alkyls, and none of them to Ga or In), ωB97M-V is off by a mean of 10 kJ/mol (3.1%), and passes the marks that were set beforehand."], "members": [{"member": "SiH3(nBu) (Z = H)", "note": "It's within the check.", "ωB97M-V": 360.5, "PBE0-D3(BJ)": 340.9, "r²SCAN-D4": 323.1, "ωB97M(2)": 362.1, "CCSD(T)": 353.9}, {"member": "SiMe3(nBu) (Z = Me)", "note": "It's within the check.", "ωB97M-V": 379.3, "PBE0-D3(BJ)": 354.1, "r²SCAN-D4": 337.6, "ωB97M(2)": 378.7, "CCSD(T)": 371.9}, {"member": "Si(nBu)F3 (Z = F)", "note": "It's within the check.", "ωB97M-V": 418.0, "PBE0-D3(BJ)": 395.2, "r²SCAN-D4": 378.5, "ωB97M(2)": 415.3, "CCSD(T)": 412.3}, {"member": "Si(nBu)Cl3 (Z = Cl)", "note": "It's within the check.", "ωB97M-V": 388.2, "PBE0-D3(BJ)": 365.4, "r²SCAN-D4": 346.2, "ωB97M(2)": 391.1, "CCSD(T)": 384.1}, {"member": "Si(nBu)(NMe2)3 (Z = NMe2, dimethylamido)", "note": "It's within the check.", "ωB97M-V": 382.7, "PBE0-D3(BJ)": 353.9, "r²SCAN-D4": 333.7, "ωB97M(2)": 379.7, "CCSD(T)": 373.8}, {"member": "Si(nBu)(OMe)3 (Z = OMe, methoxo)", "note": "It's within the check.", "ωB97M-V": 400.4, "PBE0-D3(BJ)": 374.6, "r²SCAN-D4": 355.4, "ωB97M(2)": 397.3, "CCSD(T)": 393.3}], "agreement": {"margin": 4.0, "all methods": {"on_each_member's_sign": {"agree": 6, "disagree": 0}, "on_each_pair's_order": {"agree": 14, "disagree": 0, "too_close_to_tell": 1}}, "PBE0-D3(BJ) against ωB97M-V": {"on_each_member's_sign": {"agree": 6, "disagree": 0}, "on_each_pair's_order": {"agree": 14, "disagree": 0, "too_close_to_tell": 1}, "mean_difference": -24.2, "mean_absolute_difference_as_percent_of_the_mean_size": 6.2, "mean_absolute_difference_in_changes_between_members_as_percent_of_their_mean_size": 16.1}, "r²SCAN-D4 against ωB97M-V": {"on_each_member's_sign": {"agree": 6, "disagree": 0}, "on_each_pair's_order": {"agree": 14, "disagree": 0, "too_close_to_tell": 1}, "mean_difference": -42.4, "mean_absolute_difference_as_percent_of_the_mean_size": 10.9, "mean_absolute_difference_in_changes_between_members_as_percent_of_their_mean_size": 21.0}, "ωB97M(2) against ωB97M-V": {"on_each_member's_sign": {"agree": 6, "disagree": 0}, "on_each_pair's_order": {"agree": 14, "disagree": 0, "too_close_to_tell": 1}, "mean_difference": -0.817, "mean_absolute_difference_as_percent_of_the_mean_size": 0.6, "mean_absolute_difference_in_changes_between_members_as_percent_of_their_mean_size": 12.9}, "CCSD(T) against ωB97M-V": {"on_each_member's_sign": {"agree": 6, "disagree": 0}, "on_each_pair's_order": {"agree": 14, "disagree": 0, "too_close_to_tell": 1}, "mean_difference": -6.63, "mean_absolute_difference_as_percent_of_the_mean_size": 1.7, "mean_absolute_difference_in_changes_between_members_as_percent_of_their_mean_size": 8.3}}}, {"quantity": "the length of the bond that breaks, in Å", "methods_and_checks": ["Relaxed in PBE0-D3(BJ), in the DFT code. On 33 measured gas-phase bond lengths, PBE0-D3(BJ) is off by a mean of 0.009 Å (0.5%), and passes the marks that were set beforehand."], "members": [{"member": "SiH3(nBu) (Z = H)", "PBE0-D3(BJ)": 1.875}, {"member": "SiMe3(nBu) (Z = Me)", "PBE0-D3(BJ)": 1.882}, {"member": "Si(nBu)F3 (Z = F)", "PBE0-D3(BJ)": 1.832}, {"member": "Si(nBu)Cl3 (Z = Cl)", "PBE0-D3(BJ)": 1.846}, {"member": "Si(nBu)(NMe2)3 (Z = NMe2, dimethylamido)", "PBE0-D3(BJ)": 1.875}, {"member": "Si(nBu)(OMe)3 (Z = OMe, methoxo)", "PBE0-D3(BJ)": 1.853}]}]}